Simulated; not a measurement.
{"formula": "Pb5Zr4TiO15", "space_group": "P1", "property": "surface energy and band edges", "of": {"face": "(0 0 1)", "terminations": ["PbO, with half a plane of O at 0.21 Å, Zr at 1.25 Å and PbO at 2.29 Å beneath it as cut", "half a plane of O, with Ti at 1.24 Å and 2 O at 2.24 Å beneath it as cut"]}, "method": {"name": "r²SCAN on a slab", "program": "dft"}, "notes": ["The cut isn't flat, but goes round some atoms.", "The slab's two sides differ, so its energy and stress are their means, and any pair of numbers is in the order of the terminations.", "The slab is bare and stoichiometric. A learned potential (PET-OMat) chose its cut.", "The values leave out spin–orbit coupling.", "The remaining notes are on the crystal's structure and ground state.", "In a wide-gap oxide of Ti, V, Nb, Ta, Mo or W, the gap in r²SCAN is typically 0 to 15% below the measured edge of absorption, by our tests."], "caution": "Some of these results are doubtful; see the notes after them.", "values": {"mean_surface_energy_J_per_m2": null, "ionisation_energy_eV": null, "electron_affinity_eV": null}, "structure": {"cell": {"a": 5.825, "b": 5.89, "c": 24.029, "alpha": 83.4, "beta": 90.34, "gamma": 59.96}, "sites": [["Pb", "1a", 0, 0, 0], ["Pb", "1a", 0.0568, 0.8181, 0.2904], ["Pb", "1a", 0.1704, 0.603, 0.5921], ["Pb", "1a", 0.2829, 0.4014, 0.898], ["Pb", "1a", 0.3825, 0.2033, 0.1925], ["Pb", "1a", 0.4654, 0.0055, 0.4911], ["Pb", "1a", 0.5763, 0.8034, 0.795], ["Pb", "1a", 0.6695, 0.6128, 0.0954], ["Pb", "1a", 0.7619, 0.404, 0.3856], ["Pb", "1a", 0.8738, 0.2029, 0.6939], ["Zr", "1a", 0.0475, 0.8492, 0.1472], ["Zr", "1a", 0.146, 0.6434, 0.4446], ["Zr", "1a", 0.252, 0.4439, 0.7493], ["Zr", "1a", 0.4387, 0.0493, 0.3431], ["Zr", "1a", 0.5507, 0.8425, 0.6476], ["Zr", "1a", 0.6589, 0.6446, 0.9517], ["Zr", "1a", 0.8461, 0.2439, 0.5459], ["Zr", "1a", 0.9531, 0.0431, 0.8506], ["Ti", "1a", 0.3514, 0.2534, 0.0488], ["Ti", "1a", 0.7457, 0.4535, 0.2441], ["O", "1a", 0.0075, 0.3999, 0.0098], ["O", "1a", 0.0494, 0.4025, 0.5046], ["O", "1a", 0.0565, 0.9001, 0.5018], ["O", "1a", 0.0794, 0.7062, 0.805], ["O", "1a", 0.1003, 0.2053, 0.2906], ["O", "1a", 0.1144, 0.1938, 0.7932], ["O", "1a", 0.1838, 0.0029, 0.6066], ["O", "1a", 0.2332, 0.0059, 0.1021], ["O", "1a", 0.236, 0.4917, 0.1025], ["O", "1a", 0.2819, 0.2985, 0.4009], ["O", "1a", 0.3147, 0.7889, 0.3877], ["O", "1a", 0.3374, 0.7839, 0.8954], ["O", "1a", 0.4074, 0.5973, 0.2025], ["O", "1a", 0.4556, 0.6014, 0.708], ["O", "1a", 0.4641, 0.0968, 0.7056], ["O", "1a", 0.4781, 0.9216, 0.0047], ["O", "1a", 0.5013, 0.4023, 0.0004], ["O", "1a", 0.5312, 0.3875, 0.4886], ["O", "1a", 0.5855, 0.2047, 0.8101], ["O", "1a", 0.6295, 0.2122, 0.2991], ["O", "1a", 0.6346, 0.6964, 0.2961], ["O", "1a", 0.6763, 0.5018, 0.603], ["O", "1a", 0.712, 0.9907, 0.5895], ["O", "1a", 0.707, 1.0014, 0.0952], ["O", "1a", 0.7881, 0.8005, 0.3994], ["O", "1a", 0.8536, 0.7967, 0.9083], ["O", "1a", 0.8512, 0.2954, 0.9095], ["O", "1a", 0.8807, 0.1157, 0.2015], ["O", "1a", 0.9049, 0.5947, 0.1955], ["O", "1a", 0.9396, 0.5856, 0.6906]], "relaxed_in": "r²SCAN", "starting_structure": "a calculated one from the Materials Project", "slab": {"atoms": 100, "thickness_A": 47.6, "surface_cell": {"a": 5.82, "b": 5.85, "gamma": 119.4}}}, "ground_state": {"method": "r²SCAN", "program": "dft", "energy_above_hull_meV_per_atom": 35, "magnetic_order": "none"}, "notes_on_the_results": {"notes": ["As cut, the slab has an electric field inside, from a polar cut or from charge that passes between its sides, and it wasn't relaxed. Another termination of this face needn't have one. Such a field tilts a slab's levels, and makes its energy depend on its thickness. So its figures are unreliable, and none is given as a value.", "The cut breaks 6.7 Pb–O (2.45 Å), 6.7 Ti–O (2.06 to 2.18 Å) and 3.4 Zr–O (2.25 Å) bonds per nm², besides 13.5 Pb–O (2.88 to 2.95 Å) contacts, for the two new faces together."], "on_the_method": {"known_error": "None applies, since it gives no value."}}, "run_times": {"this_property": ["The learned potential PET-OMat, first guess at the structure, which DFT may not use (50 atoms): 18 s on 4 vCPUs (AMD EPYC).", "The learned potential PET-OMat, screening and relaxations of candidate slabs, 11 runs: from 11 s (at most 128 atoms) to 24 min (at most 200 atoms, 20 faces) on 16 vCPUs, summing to 54 min.", "r²SCAN single point, 24 runs: from 33 s (50 atoms, 24 k-points) to 17 min (100 atoms, 100 k-points, cell with vacuum) on 16 vCPUs, summing to 2.2 h.", "r²SCAN single point, 10 runs (cell with vacuum): from 13 min (250 atoms, 20 k-points) to 40 min (300 atoms, 18 k-points) on 32 vCPUs (Intel Xeon), summing to 4.3 h.", "r²SCAN single point with band energies (50 atoms, 16 k-points, bands at 1 k-point): 48 s on 16 vCPUs (Intel Xeon).", "HSE06 single point with band energies (50 atoms, 16 k-points, bands at 4 k-points): 2.1 min on 32 vCPUs (Intel Xeon).", "Together these used 187 vCPU-hours.", "These runs were for 11 cuts of its faces together."]}}